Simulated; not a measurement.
{"material": "amorphous In₄₉Zn₂₂Sn₁₇W₁₂ oxide", "family": "amorphous oxide semiconductors", "design": {"base": "In", "second": "Zn", "second_percent": 22, "third": "Sn", "third_percent": 17, "fourth": "W", "fourth_percent": 12}, "nominal_atomic_percent": {"In": 18.46, "O": 62.34, "Sn": 6.4, "W": 4.52, "Zn": 8.29}, "method": "One cell of this glass, which learned potentials quenched from the melt and DFT then relaxed. One cell's values scatter about the glass's. Springs kept the hot anions from pairing. So fast a quench leaves more disorder than a real glass has, and the composition may really crystallise or unmix. VASP then calculated the cells in r²SCAN+rVV10 at one k-point, without spin. A cell counts as relaxed if no force is over 0.15 eV/Å. A learned potential proposes how the ions follow a strain or a field, and directions in which it slides are pinned. That can leave one cell's modulus a fifth too high. The moduli are Voigt's averages, an upper bound. Neighbours are counted within 1.32 times the cation's usual distance to its three nearest anions, and their means are over the cations. The mean bond length averages each kind of bond's median. The formation energy is from the elements' crystals and molecules, whose runs had their own cutoff and k-meshes, with no correction. The electrons' responses are plain r²SCAN's. The spectrum is of independent electrons on a finer mesh, with the empty bands raised by HSE06's shift. Tauc's line is fitted where α is 30,000 to 200,000 per cm, and no gap is given where it ends well below the cells' lowest transitions. The index is at 633 nm, from ε∞ in a finite field, with that spectrum's dispersion.", "check_against_measurements": {"summary": "Against measurements on dense films and bulk glasses of oxides and oxynitrides, this method's mean error, and its root-mean-square error in a change, were: density 1% low and 5% (45 cases); Young's modulus 18% low and 21% (29 cases); index 1% high and 3% (34 cases); dielectric constant κ 3% low and 37% (76 cases); Tauc gap 13% low and 23% (31 cases, and 1 with no value). Over amorphous materials of all sorts, they were 1% high and 2% for 50 bond lengths, and 1% high and 13% for 53 coordination numbers. No formation energy or thermal conductivity was compared.", "properties": {"density": {"bar": "met", "least_change_taken_as_resolved": "12%"}, "Young's modulus": {"bar": "missed, with an error in a change of 21% (23% among films), against a bar of 11% and 64% for predicting no change", "least_change_taken_as_resolved": "26%"}, "refractive index": {"bar": "missed, with an error in a change of 4.1% among films, against a bar of 3.5% and 19% for predicting no change", "least_change_taken_as_resolved": "7%"}, "dielectric constant κ": {"bar": "missed, with an error in a change of 37% (45% among films), against a bar of 15% and 90% for predicting no change", "least_change_taken_as_resolved": "57%"}, "mean bond length": {"bar": "missed, with an error in a change of 2.7% among films, against a bar of 2% and 22% for predicting no change", "least_change_taken_as_resolved": "4%"}, "mean coordination number": {"bar": "missed, with an error in a change of 13% (15% among films), against a bar of 10% and 69% for predicting no change", "least_change_taken_as_resolved": "17%"}}}, "atoms_in_the_cell": {"In": 18, "O": 61, "Sn": 7, "W": 4, "Zn": 8}, "density_g_per_cm3": 6.695, "youngs_modulus_gpa": 104.565, "mean_coordination": 5.324, "mean_bond_length_angstrom": 2.078, "formation_energy_ev_per_atom": -1.842, "bulk_modulus_gpa": 95.872, "shear_modulus_gpa": 39.661, "failures": [], "structure_from_the_learned_potential": {"cubic_cell_side_angstrom": 10.849, "positions_angstrom": {"In": [[7.976, 5.604, 2.293], [1.744, 3.917, 5.181], [3.817, 1.602, 10.64], [10.52, 7.993, 1.013], [9.276, 0.249, 3.483], [7.363, 8.976, 2.426], [2.498, 4.347, 8.376], [10.267, 7.291, 4.65], [1.647, 9.958, 9.593], [9.7, 0.637, 0.302], [7.658, 5.861, 6.087], [7.161, 2.17, 1.659], [2.306, 6.972, 6.256], [4.238, 10.445, 3.596], [6.701, 10.828, 10.185], [5.26, 6.496, 4.316], [1.327, 10.464, 5.442], [7.925, 7.836, 10.144]], "O": [[1.608, 6.473, 8.278], [3.428, 2.748, 4.747], [9.855, 4.765, 1.661], [4.054, 5.474, 9.41], [10.499, 3.309, 4.871], [2.688, 2.456, 9.147], [3.27, 1.221, 2.626], [6.619, 7.636, 5.501], [8.783, 2.331, 2.967], [0.591, 7.249, 2.739], [0.876, 8.47, 5.669], [8.094, 0.055, 1.748], [6.5, 3.416, 9.126], [6.182, 9.917, 3.885], [1.421, 5.027, 10.554], [0.027, 0.644, 9.399], [8.078, 1.783, 10.497], [8.727, 5.931, 4.193], [10.811, 0.7, 6.714], [2.606, 10.785, 7.874], [6.458, 8.339, 8.629], [6.195, 6.475, 10.429], [0.231, 9.023, 8.427], [8.858, 8.993, 4.028], [2.123, 9.751, 3.371], [4.728, 2.083, 6.967], [8.234, 0.554, 5.251], [3.824, 3.325, 1.114], [6.188, 7.003, 2.482], [0.925, 3.484, 7.245], [5.762, 10.299, 6.664], [5.698, 2.344, 3.278], [1.644, 3.819, 2.97], [0.267, 1.924, 1.349], [3.387, 7.327, 4.43], [0.423, 0.797, 3.86], [3.435, 10.81, 5.539], [6.845, 4.206, 1.261], [4.106, 7.575, 7.262], [4.043, 8.006, 9.93], [8.556, 7.531, 1.404], [8.241, 1.126, 8.067], [9.793, 6.859, 10.024], [6.439, 9.027, 0.474], [3.24, 6.482, 1.286], [8.641, 9.087, 7.009], [9.506, 6.315, 6.872], [8.496, 3.506, 6.982], [4.263, 4.792, 3.239], [10.713, 10.053, 1.494], [6.253, 5.741, 7.775], [5.616, 1.143, 0.668], [8.614, 9.885, 9.849], [4.094, 8.876, 2.081], [1.502, 8.267, 0.085], [3.269, 4.891, 6.458], [2.443, 0.135, 0.328], [0.826, 5.779, 5.35], [4.924, 0.285, 9.051], [9.466, 3.773, 9.462], [6.135, 4.815, 5.163]], "Sn": [[9.66, 10.403, 8.046], [2.455, 6.724, 10.123], [5.041, 7.613, 0.864], [7.372, 9.543, 5.562], [10.528, 3.266, 2.813], [1.455, 0.4, 2.096], [2.47, 7.849, 2.744]], "W": [[4.099, 3.028, 3.042], [4.368, 0.386, 7.25], [5.26, 7.022, 8.494], [8.135, 2.853, 8.719]], "Zn": [[1.113, 1.737, 8.14], [9.381, 1.975, 5.839], [10.534, 7.227, 8.191], [2.319, 4.595, 1.35], [5.752, 4.556, 10.574], [10.32, 4.609, 6.534], [10.295, 5.017, 10.653], [4.841, 3.785, 6.046]]}}, "structure_relaxed_by_dft": {"cubic_cell_side_angstrom": 10.838, "positions_angstrom": {"In": [[7.966, 5.593, 2.289], [1.745, 3.906, 5.179], [3.826, 1.601, 10.624], [10.505, 7.987, 1.012], [9.268, 0.256, 3.498], [7.36, 8.964, 2.422], [2.5, 4.343, 8.371], [10.261, 7.275, 4.653], [1.651, 9.954, 9.584], [9.684, 0.636, 0.3], [7.657, 5.813, 6.07], [7.149, 2.168, 1.667], [2.316, 6.962, 6.244], [4.24, 10.444, 3.585], [6.686, 10.805, 10.16], [5.255, 6.483, 4.31], [1.322, 10.456, 5.453], [7.924, 7.819, 10.129]], "O": [[1.614, 6.474, 8.264], [3.434, 2.75, 4.75], [9.86, 4.77, 1.665], [4.058, 5.473, 9.397], [10.495, 3.311, 4.869], [2.699, 2.452, 9.131], [3.259, 1.239, 2.608], [6.625, 7.607, 5.496], [8.767, 2.341, 2.981], [0.59, 7.244, 2.737], [0.88, 8.46, 5.662], [8.09, 0.063, 1.759], [6.445, 3.408, 9.132], [6.176, 9.894, 3.882], [1.432, 5.021, 10.526], [0.027, 0.653, 9.395], [8.07, 1.801, 10.488], [8.727, 5.916, 4.181], [10.787, 0.706, 6.705], [2.596, 10.757, 7.849], [6.458, 8.332, 8.625], [6.179, 6.46, 10.413], [0.233, 9.021, 8.426], [8.86, 8.979, 4.028], [2.114, 9.749, 3.365], [4.756, 2.064, 6.953], [8.215, 0.546, 5.26], [3.866, 3.354, 1.078], [6.177, 6.996, 2.475], [0.928, 3.482, 7.245], [5.756, 10.253, 6.66], [5.678, 2.345, 3.267], [1.671, 3.786, 2.957], [0.258, 1.93, 1.351], [3.387, 7.338, 4.419], [0.428, 0.807, 3.863], [3.433, 10.811, 5.525], [6.835, 4.203, 1.265], [4.109, 7.564, 7.254], [4.039, 8.006, 9.911], [8.546, 7.515, 1.402], [8.209, 1.123, 8.067], [9.795, 6.855, 10.01], [6.439, 9.019, 0.473], [3.24, 6.479, 1.278], [8.642, 9.07, 7.007], [9.499, 6.308, 6.852], [8.47, 3.503, 6.981], [4.245, 4.804, 3.23], [10.704, 10.043, 1.489], [6.27, 5.73, 7.758], [5.614, 1.121, 0.675], [8.609, 9.876, 9.845], [4.088, 8.885, 2.068], [1.507, 8.266, 0.102], [3.275, 4.884, 6.453], [2.434, 0.15, 0.328], [0.842, 5.774, 5.332], [4.898, 0.269, 9.05], [9.414, 3.808, 9.447], [6.136, 4.788, 5.135]], "Sn": [[9.647, 10.401, 8.038], [2.452, 6.729, 10.11], [5.037, 7.616, 0.861], [7.368, 9.511, 5.558], [10.52, 3.268, 2.816], [1.446, 0.405, 2.093], [2.466, 7.851, 2.733]], "W": [[4.077, 3.035, 3.029], [4.368, 0.368, 7.236], [5.263, 6.999, 8.492], [8.088, 2.854, 8.729]], "Zn": [[1.111, 1.733, 8.134], [9.344, 1.991, 5.842], [10.529, 7.223, 8.169], [2.327, 4.594, 1.341], [5.661, 4.534, 10.608], [10.306, 4.594, 6.552], [10.295, 5.01, 10.639], [4.841, 3.766, 6.032]]}}, "run_times": ["melt and quench on the learned potential PET-MAD-S 1.6 (with VASP's single points, to correct its pressure), 6 runs (97 to 99 atoms): 2,234 to 5,220 s each on 16 vCPUs (AMD EPYC).", "r²SCAN+rVV10 relaxation in VASP, 6 runs (97 to 99 atoms): 1,545 to 6,460 s each on 16 vCPUs (AMD EPYC, Intel Xeon).", "r²SCAN response to a field in VASP, 3 runs (98 to 99 atoms): 1,179 to 3,066 s each on 16 vCPUs (AMD EPYC, Intel Xeon).", "r²SCAN+rVV10 force constants in VASP, 3 runs (98 to 99 atoms): 824 to 2,113 s each on 16 vCPUs (AMD EPYC).", "r²SCAN+rVV10 elastic constants in VASP, 5 runs (98 to 99 atoms): 1,846 to 4,273 s each on 16 vCPUs (AMD EPYC, Intel Xeon).", "HSE06 levels in VASP, 3 runs (98 to 99 atoms): 214 to 452 s each on 16 vCPUs (AMD EPYC, Intel Xeon).", "r²SCAN optical spectrum in VASP, 3 runs (98 to 99 atoms): 786 to 2,222 s each on 16 vCPUs (AMD EPYC, Intel Xeon)."]}